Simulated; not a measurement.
{"formula": "Ba3Ga2O6", "space_group": "I4/mmm", "property": "elastic stiffness", "method": {"name": "r²SCAN, from the stresses under strains of about 1% with the atoms relaxed, at 0 K", "program": "dft", "known_error": "In our tests of r²SCAN on semiconductors and insulators without moments, the bulk modulus was typically 6% from the measured one (167 crystals), and the shear modulus 4%, mostly too high (57)."}, "notes": ["The constants are the independent ones, in Voigt's notation, with x along a and y in the plane of a and b.", "The first three moduli are a polycrystal's, as Hill's means of Reuss's and Voigt's bounds, and they give the sound speeds and the Debye temperature. The hydrostatic bulk modulus is a single crystal's, in the limit of zero pressure. The minimum conductivity is Cahill's estimate of what vibrations alone would carry in the same solid fully disordered, at high temperature, and isn't the crystal's.", "An elastically stable crystal can still have unstable vibrations.", "The remaining notes are on the crystal's structure and ground state.", "The gap in r²SCAN is typically 20 to 30% too narrow, by our tests."], "structure": {"cell": {"a": 3.962, "c": 21.65}, "sites": [["Ba", "2a", 0, 0, 0], ["Ba", "4e", 0, 0, 0.182], ["Ga", "4e", 0, 0, 0.3947], ["O", "4e", 0, 0, 0.3084], ["O", "8g", 0, 0.5, 0.0873]], "relaxed_in": "r²SCAN", "starting_structure": "a calculated one from the Open Quantum Materials Database"}, "values": {"bulk_modulus_GPa": 107, "shear_modulus_GPa": 49.1, "young_modulus_GPa": 128, "poisson_ratio": 0.3, "elastically_stable": true, "elastic_constants_GPa": {"C11": 157, "C12": 118, "C13": 59.4, "C33": 182, "C44": 45.7, "C66": 104}, "density_g_per_cm3": 6.33, "hydrostatic_bulk_modulus_GPa": 107, "bulk_modulus_bounds_GPa": [107, 108], "shear_modulus_bounds_GPa": [41.8, 56.5], "universal_anisotropy_index": 1.8, "bulk_over_shear_modulus": 2.19, "young_moduli_along_x_y_z_GPa": [67.1, 67.1, 156], "linear_compressibilities_along_x_y_z_per_TPa": [2.85, 2.85, 3.64], "longitudinal_sound_speed_km_per_s": 5.23, "transverse_sound_speed_km_per_s": 2.79, "mean_sound_speed_km_per_s": 3.11, "debye_temperature_K": 372, "minimum_lattice_thermal_conductivity_W_per_m_K": 0.97}, "ground_state": {"method": "r²SCAN", "program": "dft", "energy_above_hull_meV_per_atom": 80, "magnetic_order": "none"}, "run_times": {"this_property": ["r²SCAN relaxation in a fixed cell for the elastic constants, 2 runs (11 atoms, 100 k-points): 12 s (4 steps) and 14 s (5 steps) on 16 vCPUs (AMD EPYC).", "r²SCAN relaxation in a fixed cell for the elastic constants, 3 runs (11 atoms, 100 k-points): from 16 s (3 steps) to 28 s (5 steps) on 4 vCPUs (AMD EPYC), summing to 71 s.", "Together these used 12 vCPU-minutes."]}}